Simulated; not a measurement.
{"formula": "Ba7Cl2F12", "space_group": "P-6", "property": "large polarons", "method": {"name": "r²SCAN, by Fröhlich's model and Feynman's solution of it, from the band masses, the Born charges and the vibrations at Γ", "program": "dft", "known_error": "In our tests on six simple semiconductors and halides, the electrons' coupling lay within 20% of the value that follows from measurements in five (listed by Devreese, arXiv:cond-mat/0004497) and was half of it in CuCl (whose measured phonon we took from memory), and holes, edges of d or f bands and compounds of Pb, Bi or Po weren't tested."}, "notes": ["Masses are in electron masses, at the polar phonons' energy from each band edge, and α is the Fröhlich coupling. The model leaves out short-range forces, which can trap a carrier whatever its α.", "The remaining notes are on the crystal's structure and ground state.", "The gap of a halide in r²SCAN is typically 25 to 35% too narrow, by our tests."], "caution": "Some of these results are doubtful; see the notes after them.", "values": {"electron_frohlich_coupling": 4.54, "electron_polaron_binding_meV": 179, "electron_polaron_mass_m_e": 2.1, "hole_frohlich_coupling": 16.3, "hole_polaron_binding_meV": null, "hole_polaron_mass_m_e": null, "mean_longitudinal_polar_phonon_meV": 37}, "structure": {"cell": {"a": 10.638, "c": 4.166}, "sites": [["Ba", "1a", 0, 0, 0], ["Ba", "3j", 0.409, 0.1095, 0], ["Ba", "3k", 0.1128, 0.7112, 0.5], ["Cl", "1c", "1/3", "2/3", 0], ["Cl", "1f", "2/3", "1/3", 0.5], ["F", "3j", 0.1217, 0.2767, 0], ["F", "3j", 0.4314, 0.3688, 0], ["F", "3k", 0.0494, 0.4358, 0.5], ["F", "3k", 0.2159, 0.1179, 0.5]], "relaxed_in": "r²SCAN", "starting_structure": "a calculated one from the Materials Project"}, "ground_state": {"method": "r²SCAN", "program": "dft", "energy_above_hull_meV_per_atom": 2, "magnetic_order": "none"}, "notes_on_the_results": {"notes": ["ε∞ is 2.57 and ε₀ is 9.83, and 1/ε∞ − 1/ε₀, as a mean over directions, is 0.287. The longitudinal polar modes that screen most lie between 21 and 44 meV.", "Electrons, at Γ: the conductivity mass is 0.65, and α uses ⟨√m⟩² = 0.66. Summed over the polar modes, α is 4.54, and with a mean phonon of 37 meV the length √(ħ/2mω) is 12.5 Å. The polaron is bound by 179 meV, and its mass is 2.1.", "Holes, at Γ: the conductivity mass is 5.1, and α uses ⟨√m⟩² = 8.7. Summed over the polar modes, α is 16.27, and with a mean phonon of 37 meV the length √(ħ/2mω) is 3.4 Å. The polaron is bound by 1150 meV, and its mass is 83000. With the band's anisotropy, the coupling is taken to add to the polaron's mass as α = 30.47 would in a round band. By direction and band, the masses run from about 1.2 to 36 or more, so one mass stands for them only roughly. The polaron's binding and mass count as no value, since so strongly coupled a carrier may well trap itself and hop, which a large polaron's model doesn't describe."]}, "run_times": {"this_property": ["r²SCAN DFPT Γ-point phonons, permittivity and Born charges with their ground state (21 atoms, 54 k-points, further k-points of its own for the field's response): 71 s on 16 vCPUs (AMD EPYC).", "r²SCAN single point with band energies (21 atoms, 54 k-points, bands at 49 k-points): 16 s on 16 vCPUs (AMD EPYC).", "Together these used 23 vCPU-minutes."]}}